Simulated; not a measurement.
{"formula": "VCo4Ge2", "space_group": "R-3m", "property": "magnetocrystalline anisotropy and orbital moments", "method": {"name": "r²SCAN with spin–orbit coupling, in the projected form, by second variation, summed by tetrahedra, without the spins' canting", "program": "dft", "known_error": "On 20 ferromagnetic metals in our tests, given their measured structures and orders, it had the measured easy direction for 16 and the anisotropy constant within a factor of two for 10, but another order can reverse its sign. r²SCAN has no unique form for spins that can tilt. On 60 random magnets with small cells, in the DFT code but with smearing, older PAW data and coarser k-meshes, the spin–orbit part in its multicollinear form, which we trust less, differed from the projected form's by a median of 21%, and had the other sign for 6."}, "notes": ["In the calculated order, spins are opposed in 1/3 of the Co2–Co2 pairs at 2.74 Å and in 1/3 of the Co1–Co2 pairs at 2.80 Å. An element's sites are numbered as they come in the structure. The real crystal's pattern can be another.", "The anisotropy is for 0 K, and includes the dipolar energy. We haven't tested the orbital moments against measurements.", "The remaining notes are on the crystal's structure and ground state.", "r²SCAN puts the magnetic metals Cr, Fe and Co too low in energy beside many of their compounds, so one that has been made can seem unstable, most of all where that element is among its competing phases.", "r²SCAN can give a metal moments that are too large, or that the real one lacks, and can choose the wrong order."], "caution": "The crystal's structure or ground state is in some doubt; see the notes after the results.", "values": {"anisotropy_constant_MJ_per_m3": 0.026, "anisotropy_energy_meV_per_magnetic_atom": 0.0036, "easy_axis": "a", "hard_axis": "[0.50 1 −0.14]", "direction_is_clear_of_the_k_point_error": false, "orbital_moments_μB": {"spins along a": {"Co1": 0.042, "Co2": 0.038}, "spins along [0.50 1 0.22]": {"Co1": 0.044, "Co2": 0.034}}}, "structure": {"cell": {"a": 3.953, "c": 19.358}, "sites": [["V", "3a", 0, 0, 0], ["Co", "6c", 0, 0, 0.1233], ["Co", "6c", 0, 0, 0.3726], ["Ge", "6c", 0, 0, 0.2448]], "relaxed_in": "r²SCAN", "starting_structure": "a calculated one from the Alexandria database"}, "ground_state": {"method": "r²SCAN", "program": "dft", "energy_above_hull_meV_per_atom": 143, "magnetic_order": "antiferromagnetic"}, "notes_on_the_results": {"notes": ["Spin–orbit coupling is added to the collinear state by second variation. In r²SCAN the spin moments within atomic spheres are Co1 ±0.92, Co2 ±1.03 μB.", "The easiest direction comes out as a. Spins along [0.50 1 0.22] cost 0.0036 meV per magnetic atom more, and along [0.50 1 −0.14], the hardest, 0.1127. The barrier between the first two is K = 0.026 MJ/m³, to within about 0.019 from the k-points and how they are summed. K is too near its error, so which direction is easier isn't settled. The order has less symmetry than the crystal, and this is for the domain whose spins are reversed by the shortest step along [110] and kept by that along a.", "In meV per magnetic atom, the energy along [0.50 1 0.22] less that along a is made of +0.0084 from spin–orbit coupling in second variation with smearing, −0.0050 from removing the smearing and +0.0001 from the dipolar fields between the atoms (without a sample's shape). Half the change in each element's spin–orbit energy is V −0.0012, Co +0.0093, Ge +0.0007. That splits what two elements cause together equally between them, and would add up to the first part if second order were exact. The shares leave out what removing the smearing adds, so they are at best a rough guide to which element causes the anisotropy.", "Orbital moments are means over a site's atoms, projected on orthogonalised (Löwdin) atomic orbitals, in second variation, and positive where parallel to the atom's spin.", "The dipolar part is summed over the spin density of the run without spin–orbit coupling. It leaves out each atom's field on itself, taking an atom to be all the points that lie nearest to it. With touching spheres as the atoms, it would be +0.0002 meV per magnetic atom, in place of +0.0001.", "In its projected form, r²SCAN sees the spin density only along the direction that is being tested, so a tilt of the spins away from that direction has no exchange field. Symmetry lets the spins cant when they lie along some of these directions. The projected form leaves out the energy of that canting, which can exceed the whole anisotropy, and reverse its sign.", "The finest k-mesh has 2,016 points. The directions' energies are summed on it by tetrahedra, which have no smearing but converge more slowly with the k-mesh. The density, the spin and orbital moments and the elements' shares have a Gaussian smearing of 0.1 eV. The PAW data and the cutoff, of 561 eV, are the defaults of the DFT code.", "The remaining notes are on the crystal's structure and ground state.", "In its magnetic order, a distortion strains the crystal by up to 2.7% and shifts atoms by up to 0.03 Å, which is averaged out in the structure that is given."]}, "run_times": {"this_property": ["r²SCAN single point (14 atoms, 252 k-points, spin-polarised): 1.9 min on 8 vCPUs (Intel Xeon).", "NumPy and SciPy, dipolar sum over the spin density: 12 s on 8 vCPUs (Intel Xeon).", "r²SCAN single point with force-theorem magnetic anisotropy, continued from the converged state (14 atoms, 252 k-points, 2,016-point k-mesh for the non-self-consistent bands, spin-polarised): 19 min on 8 vCPUs (Intel Xeon).", "Together these used 2.8 vCPU-hours."]}}